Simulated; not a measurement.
{"formula": "Y3Au3Bi4", "space_group": "I-43d", "property": "effective masses", "method": {"name": "r²SCAN+rVV10 without spin–orbit coupling or phonons, as the bare bands' conductivity masses, averaged over each edge's carriers at 300 K", "program": "The DFT code and BoltzTraP2 26.3.1", "known_error": "Without spin–orbit coupling, masses in compounds of Tl, Pb, Bi, Po or At can be far off, and in our tests on two lead chalcogenides were about four times the measured ones or more."}, "notes": ["The distance to the next band is the least at one k-point, among the states within 0.1 eV of the edge.", "Spin–orbit coupling on its heavy atoms can change the masses markedly.", "Coordinates of k are in the reciprocal axes of the conventional cell.", "The remaining notes are on the crystal's structure and ground state.", "Without spin–orbit coupling, the gap in r²SCAN+rVV10 of a compound of Pb, Bi or Po can be far wider than the real one, as it is in PbTe and Bi₂Te₃.", "With spin–orbit coupling a gap in r²SCAN+rVV10 is usually too narrow, so it needn't be nearer the real one than the gap without."], "caution": "The crystal's structure or ground state is in some doubt; see the notes after the results.", "values": {"electron_mass_mₑ": 0.19, "electron_density_of_states_mass_mₑ": 0.6, "effective_density_of_conduction_states_at_300_K_per_cm3": 1.2e+19, "conduction_bottom_at": "near k = (0.59, 0, 0)", "distance_to_the_next_conduction_band_eV": 0.32, "hole_mass_mₑ": 0.93, "hole_density_of_states_mass_mₑ": 4.7, "effective_density_of_valence_states_at_300_K_per_cm3": 2.5e+20, "valence_top_at": "near k = (0.28, 0.28, 0)", "distance_to_the_next_valence_band_eV": 0.0}, "structure": {"cell": {"a": 10.061}, "sites": [["Y", "12a", 0.375, 0, 0.25], ["Au", "12b", 0.875, 0, 0.25], ["Bi", "16c", 0.0904, 0.0904, 0.0904]], "relaxed_in": "r²SCAN+rVV10", "starting_structure": "a calculated one from the Alexandria database"}, "ground_state": {"method": "r²SCAN+rVV10", "program": "dft", "energy_above_hull_meV_per_atom": 0, "magnetic_order": "none"}, "notes_on_the_results": {"notes": ["The remaining notes are on the crystal's structure and ground state.", "The ground state's band edges weren't searched for again with spin–orbit coupling, so its gap with that may be too wide."]}, "run_times": {"this_property": ["r²SCAN+rVV10 single point with band energies, 6 runs (20 atoms, 4×4×4 k-mesh): from 11 s (bands at 10 k-points) to 2.9 min (bands at 320 k-points) on 16 vCPUs (AMD EPYC), summing to 9.0 min.", "r²SCAN+rVV10 single point with band energies (20 atoms, 4×4×4 k-mesh, bands at 2 k-points): 35 s on 4 vCPUs (AMD EPYC).", "BoltzTraP2, band interpolation and Boltzmann transport (20 atoms, 7 bands, 503 irreducible k-points): 11 s on 4 vCPUs (Intel Xeon).", "Together these used 2.4 vCPU-hours."]}}